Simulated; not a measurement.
{"formula": "Ca2Pd4As3P", "space_group": "P-4m2", "property": "band gap", "method": {"name": "HSE06, without phonons or spin–orbit coupling", "program": "dft", "known_error": "In our tests HSE06 closed several narrow gaps, of up to 0.3 eV, and an optical one of 0.75 eV. A zero can also be false where the real crystal has a lower symmetry."}, "values": {"band_gap_eV": 0.0}, "structure": {"cell": {"a": 4.331, "c": 9.964}, "sites": [["Ca", "2g", 0, 0.5, 0.2545], ["Pd", "1a", 0, 0, 0], ["Pd", "1b", 0.5, 0.5, 0], ["Pd", "2g", 0, 0.5, 0.6181], ["As", "1c", 0.5, 0.5, 0.5], ["As", "2g", 0, 0.5, 0.8637], ["P", "1d", 0, 0, 0.5]], "relaxed_in": "r²SCAN", "starting_structure": "a calculated one from the Alexandria database"}, "ground_state": {"method": "r²SCAN", "program": "dft", "energy_above_hull_meV_per_atom": 61, "band_gap_eV": 0.0, "magnetic_order": "none"}, "run_times": {"this_property": ["HSE06 single point with band energies (10 atoms, 147 k-points, bands at 7 k-points): 54 s on 16 vCPUs (AMD EPYC)."]}}